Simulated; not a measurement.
{"property": "core-level binding energies and their shifts (XPS)", "surface": "Si(111), with one F on each top Si atom", "species": "HfCl4 (hafnium tetrachloride), after a reaction on the surface. It is split into Cl3FHf (with F from the slab, bonded to the surface's F) and Cl (bonded to the surface's Si). Within the adsorbate 1 Hf–Cl bond opened. Within the slab 1 Si–F bond opened.", "structure_from": "r²SCAN+rVV10 in our DFT code relaxed it, after a search with a learned potential. That search was for the whole adsorbate and met this product on the way, so other products may lie lower, and the barrier to it wasn't calculated. In that functional it lies at -0.49 eV from the clean slab and the free adsorbate.", "series": ["Core levels of the products of the adsorption of the compounds MCl4 on Si(111), with one F on each top Si atom, changing the central atom M", "Core levels of the products of the adsorption of HfCl4 on Si(111), changing how the surface is ended"], "slab": "The slab was cut from the bulk crystal, with 3 bilayers and an H-capped back. The lowest bilayer and its H are held. Here its cell has 54 Si, 9 H, 9 F, Hf and 4 Cl in all, on 1.15 nm², which makes 0.87 of the added species per nm². The full, ordered layer is an idealised ending.", "definition": "A binding energy is the energy that takes one electron out of that atom's core shell, with the other electrons relaxed and the nuclei held, as in the main line of an X-ray photoelectron spectrum (XPS). It counts from the clean face's vacuum level, with the substrate's own lines held where they are on the clean face, as spectra are aligned in practice. A measured spectrum counts from the sample's Fermi level, and so lies several eV lower, so it's the distances between the lines here, the substrate's included, that compare with one. A shift is this line less the other, so that a positive one is a higher binding energy. Its initial-state part is the change in the depth of the shell's Kohn–Sham level without a hole, and its final-state part is the rest, which is negative where the hole is better screened. Satellites, multiplets and vibrations are left out.", "method": "Plane-wave PAW DFT in VASP 6.6.1, in r²SCAN, HSE06 and PBEsol, all on that one structure, with a cutoff of 450 eV, real-space projectors, Gaussian smearing of 0.05 eV, a shifted 2×2 mesh, and the Coulomb kernel cut off across the vacuum. The PAW files are Si_GW, H, F, Hf_sv_GW and Cl_GW. Each energy is the difference of two self-consistent total energies, with and without the hole (ΔSCF). The hole is spherical and has no spin, and the rest of the core is frozen. The runs have no spin. The electron leaves the slab. Our own classical correction turns the thin slab, with a hole in every cell, into a thick solid with one hole. It treats the hole as a charge in a layered dielectric (after Komsa and Pasquarello, Phys. Rev. Lett. 110, 095505, 2013), whose permittivity is the slab's own answer to a field in r²SCAN. With a hole the bands' fillings are held, with few or no empty bands, so VASP's warnings of too few bands and of their order are expected. The energy is minimised until a step gains under 3 meV, or for at most 16 steps (twice, if those still gain over 30), in PBEsol from the ground state's orbitals, and then in each other functional from the last one's. That aims at the state which grows out of the ground state, though where the hole pulls an empty level down, electrons can drift into it. HSE06 took one point of that mesh, plus r²SCAN's change from there to the whole mesh. Charges are Bader's, from critic2, and count the hole's own. They're only a rough guide to a shift, since a hole makes its atom's basin swell, and the border between two atoms of one element moves easily. So a species' gain of Bader electrons overstates what the hole draws from the slab, most of all where its atom is bonded to the surface. A bond here is a distance within about 0.4 Å of the sum of two covalent radii.", "scale": "The calculation gives only differences, so each functional is made to match one measured line of each element, which no shift depends on: Hf 4f7/2 at 14.2 eV from the Fermi level in hafnium (as given by the X-Ray Data Booklet), with HSE06 made to match r²SCAN on HfCl4 gas instead; Cl 2p3/2 at 207.39 eV in HCl gas (as given by Beach, 1985); Si 2p3/2 at 107.1 eV in SiH4 gas (our estimate from the 107.3 eV that Ozaki et al., 2016 give for Si 2p, which we take for the doublet's centre); F 1s at 694.31 eV in HF gas (as given by Beach, 1985). ", "known_errors": "Our lab check was on bare and ended faces of Si, Ge, diamond and SiC, small organic molecules on Si and Ge, and bare III–V faces. r²SCAN missed 31 measured shifts between two lines of one element in one sample by 0.12 eV on average, or 25% of their mean size (HSE06 by 0.12 eV and PBEsol by 0.14 eV), and by 0.6 at most, and had the right sign in 24 of the 25 of 0.2 eV or more. It missed 6 distances between lines of unlike elements by 0.17 eV on average, or 0.06% (HSE06 by 0.16 eV and PBEsol by 0.24 eV), and by 0.3 at most. In a change of those from one species or surface to another it missed by 0.23 eV, or 25% of the changes' mean size. That met our own marks. It had no case like this one, with such a species on this sort of substrate, so these values' errors may be larger. A transition metal's own line in a compound is less sure: r²SCAN missed 6 measured shifts of Ti, Cr, Fe and Co between gases by 0.45 eV on average, or 18% (HSE06 by 0.30 eV). The scale of Hf is set in a metallic crystal, and carries over to other materials less well. On such scales r²SCAN's binding energies of gases were off from measurements by -0.1 to +0.1 eV for Sn, -1.2 to -0.3 eV for Ti, -1.1 to -0.3 eV for Cr, +0.3 to +0.4 eV for Fe and +0.2 to +0.9 eV for Co (at most 0.3%), and no other element was tested. A distance between such a line and another element's has that error too, and shifts between like compounds should be surer. On the molecules by which we chose the PAW files, r²SCAN's shifts differed on average from those of all-electron PySCF, whose whole core relaxes, by 0.04 eV for Hf (2%; 3 molecules; 0.25 eV in the final-state part alone), 0.09 eV for Cl (3%; 7 molecules; 0.03 eV in the final-state part alone), 0.18 eV for Si (7%; 6 molecules; 0.11 eV in the final-state part alone) and 0.03 eV for F (3%; 8 molecules; 0.01 eV in the final-state part alone). In tests on a few insulators and semiconductors, a line moved by 0.03 eV on average and 0.16 at most with the holes twice as far apart, at the same coverage (21 holes, in PBEsol); by 0.03 eV on average and 0.10 at most with a thicker slab (9 holes, in PBEsol); by 0.01 eV on average and 0.08 at most with a finer k-mesh (15 holes, in PBEsol); by 0.03 eV on average and 0.13 at most with a cutoff of 600 eV and exact projectors (9 holes, in r²SCAN). No shift of a surface species from a free molecule was checked against measurements, and such a one also has the error of the face's vacuum level. The lines are for this coverage, and include the field of the species in the other cells. In three PBEsol tests outside metals, a quarter of the coverage moved a line by 0.14 to 0.37 eV, or 14 to 27% of the species' change to the vacuum level. A line also depends on its structure: bonds 0.02 Å shorter moved one molecule's Hf 4f by 0.22 eV.", "substrate": {"about": "Its own lines are of a hole on one atom near the clean slab's middle, which is only 5 Å under its outermost atoms, moved by their initial-state shifts to the mean of that element's atoms there.", "binding_energy_eV": {"Si 2p3/2": {"r²SCAN": 105.99, "HSE06": 106.18, "PBEsol": 106.06}}, "electronic_permittivity_in_the_slab's_middle_in_r²SCAN": 10.8, "change_of_the_vacuum_level_from_the_clean_face's_in_r²SCAN_eV": -0.06}, "lines": [{"line": "Hf 4f7/2", "atom": "Hf1", "which_is": "Hf in Cl3Hf, bonded to 3 Cl, and to 2 F of the surface", "atoms_like_it_with_itself": 1, "bond_lengths_ang": {"Cl": [2.3, 2.3, 2.31], "surface F": [1.93, 2.49]}, "height_over_the_clean_face's_outermost_heavy_atom_ang": 1.9, "binding_energy_eV": {"r²SCAN": 23.65, "HSE06": 23.69, "PBEsol": 23.22}, "shifts": [{"from": "free HfCl4's Hf bonded to 4 Cl", "eV": {"r²SCAN": -0.62, "HSE06": -0.58, "PBEsol": -0.67}, "initial-state_part_in_r²SCAN_eV": 0.37, "final-state_part_in_r²SCAN_eV": -0.99}], "in_r²SCAN": {"bader_charge_without_and_with_the_hole_e": [2.44, 2.49], "species'_gain_of_bader_electrons_with_the_hole": 0.23, "correction_for_the_hole's_images_already_included_eV": 3.26}}, {"line": "Cl 2p3/2", "atom": "Cl2", "which_is": "Cl, bonded to Si of the surface", "atoms_like_it_with_itself": 1, "bond_lengths_ang": {"surface Si": [2.08]}, "height_over_the_clean_face's_outermost_heavy_atom_ang": 0.5, "binding_energy_eV": {"r²SCAN": 205.36, "HSE06": 205.39, "PBEsol": 205.27}, "shifts": [{"from": "free HfCl4's Cl bonded to Hf", "eV": {"r²SCAN": -0.77, "HSE06": -0.76, "PBEsol": -0.87}, "initial-state_part_in_r²SCAN_eV": 1.06, "final-state_part_in_r²SCAN_eV": -1.83}], "in_r²SCAN": {"bader_charge_without_and_with_the_hole_e": [-0.71, -0.01], "species'_gain_of_bader_electrons_with_the_hole": 0.24, "correction_for_the_hole's_images_already_included_eV": 2.72}}, {"line": "Cl 2p3/2", "atom": "Cl3", "which_is": "Cl in Cl3Hf, bonded to Hf", "atoms_like_it_with_itself": 3, "bond_lengths_ang": {"Hf": [2.31]}, "height_over_the_clean_face's_outermost_heavy_atom_ang": 2.5, "binding_energy_eV": {"r²SCAN": 205.14, "HSE06": 205.18, "PBEsol": 205.13}, "shifts": [{"from": "free HfCl4's Cl bonded to Hf", "eV": {"r²SCAN": -0.99, "HSE06": -0.97, "PBEsol": -1.01}, "initial-state_part_in_r²SCAN_eV": 0.11, "final-state_part_in_r²SCAN_eV": -1.1}], "in_r²SCAN": {"bader_charge_without_and_with_the_hole_e": [-0.57, 0.13], "species'_gain_of_bader_electrons_with_the_hole": 0.14, "correction_for_the_hole's_images_already_included_eV": 3.28}}, {"line": "Si 2p3/2", "atom": "Si4", "which_is": "surface Si bonded to 3 Si, and to Cl of the species", "atoms_like_it_with_itself": 1, "bond_lengths_ang": {"Si": [2.33, 2.36, 2.36], "species Cl": [2.08]}, "height_over_the_clean_face's_outermost_heavy_atom_ang": -1.6, "binding_energy_eV": {"r²SCAN": 106.74, "HSE06": 106.93, "PBEsol": 106.72}, "shifts": [{"from": "the substrate's own line", "eV": {"r²SCAN": 0.76, "HSE06": 0.75, "PBEsol": 0.66}, "initial-state_part_in_r²SCAN_eV": 0.51, "final-state_part_in_r²SCAN_eV": 0.25}], "in_r²SCAN": {"bader_charge_without_and_with_the_hole_e": [0.6, -0.57], "correction_for_the_hole's_images_already_included_eV": 2.51}}, {"line": "F 1s", "atom": "F5", "which_is": "surface F bonded to Hf of the species", "atoms_like_it_with_itself": 1, "bond_lengths_ang": {"species Hf": [1.93]}, "height_over_the_clean_face's_outermost_heavy_atom_ang": 0.1, "binding_energy_eV": {"r²SCAN": 691.19, "HSE06": 691.16, "PBEsol": 691.1}, "in_r²SCAN": {"bader_charge_without_and_with_the_hole_e": [-0.73, -0.02], "correction_for_the_hole's_images_already_included_eV": 2.92}}, {"line": "F 1s", "atom": "F6", "which_is": "surface F bonded to Si, and to Hf of the species", "atoms_like_it_with_itself": 1, "bond_lengths_ang": {"Si": [1.65], "species Hf": [2.49]}, "height_over_the_clean_face's_outermost_heavy_atom_ang": 0.0, "binding_energy_eV": {"r²SCAN": 692.52, "HSE06": 692.49, "PBEsol": 692.35}, "in_r²SCAN": {"bader_charge_without_and_with_the_hole_e": [-0.87, -0.09], "correction_for_the_hole's_images_already_included_eV": 2.75}}], "agreement_of_the_functionals": {"shifts_whose_sign_they_agree_on": 4, "shifts_whose_sign_they_disagree_on": 0, "their_mean_span": "0.08 eV, or 11% of the shifts' mean size"}, "clean_face's_top_atoms'_binding_energies_in_r²SCAN_eV": ["F bonded to Si, 0.0 Å deep: 691.84", "Si bonded to F and 3 Si, 1.6 Å deep: 106.94", "Si bonded to 4 Si, 2.4 Å deep: 105.70"], "structure": {"about": "In Å, with z along the outward normal. The atoms with lines are numbered, and the rest of the species and the slab's nearest atoms follow.", "cell_ang": [[11.531, 0.0, 0.0], [-5.766, 9.986, 0.0], [0.0, 0.0, 24.0]], "atoms": ["Hf1 0.00 0.00 0.00", "Cl2 0.69 -3.20 -1.42", "Cl3 -1.90 -1.17 0.58", "Si4 0.75 -2.77 -3.45", "F5 0.74 -0.31 -1.76", "F6 -1.47 0.75 -1.87", "Cl -0.14 2.23 0.57", "Cl 1.66 -0.82 1.36", "Si -1.21 0.64 -3.50", "Si 0.75 -4.94 -4.29", "Si -1.17 -1.61 -4.18", "Si 2.66 -1.59 -4.15", "F 3.00 0.83 -1.87", "Si 2.72 0.65 -3.44", "Si -3.11 1.73 -4.29", "Si 0.76 1.73 -4.18", "F 0.78 4.03 -1.88", "F -3.15 -2.78 -1.88", "F -1.16 -6.09 -1.91", "F -3.10 3.90 -1.90", "F -5.01 0.65 -1.91"]}, "run_times": ["the ground state of a slab in VASP, in PBEsol and then r²SCAN, with its answer to a field (77 atoms): 650 s on 16 vCPUs (Intel Xeon).", "the ground state of a slab in VASP, in PBEsol and then r²SCAN and then HSE06 (77 atoms): 707 s on 16 vCPUs (Intel Xeon).", "a core hole of a slab in VASP, in PBEsol and then r²SCAN, 6 runs (77 atoms): 280 to 449 s each on 16 vCPUs (AMD EPYC, Intel Xeon).", "a core hole of a slab in VASP, in PBEsol and then r²SCAN and then HSE06, 6 runs (77 atoms): 532 to 734 s each on 16 vCPUs (AMD EPYC, Intel Xeon)."]}